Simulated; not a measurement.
{"formula": "CsPu2Cl5", "space_group": "Immm", "property": "band gap", "method": {"name": "HSE06, without phonons or spin–orbit coupling", "program": "dft", "known_error": "We have no test on such magnets, and in our tests on four magnetic dioxides of actinides HSE06 missed the measured gap by 0.3 eV on average."}, "notes": ["The least direct gap is taken within one spin.", "Spin–orbit coupling, which is left out, splits the 5f bands of plutonium, and may change this gap markedly.", "HSE06 with spin–orbit coupling isn't set up here for magnets.", "Coordinates of k are in the reciprocal axes of the conventional cell.", "The remaining notes are on the crystal's structure and ground state.", "A partly filled 5f shell has several states in r²SCAN, and a calculation can end in one that is up to 0.1 eV per atom above the lowest, with another gap and another ranking of the magnetic orders. In our tests, r²SCAN put plutonium's dihalides, Pu₂Cl₅ and Pu₂Br₅ 50 to 150 meV per atom below mixtures of the metal and the trihalide. That is doubtful, since a study of the phase diagram of Pu and PuCl₃ found no lower chloride (Los Alamos report LADC-5728).", "r²SCAN puts the filled 5f levels of plutonium too high and the empty ones too low, so the real gap may be much wider than r²SCAN's, as it was by 1.5 to 2 eV in our tests of three dioxides.", "r²SCAN+rVV10 can choose the wrong magnetic order, or give one to a crystal that really has none."], "caution": "The crystal's structure or ground state is in some doubt; see the notes after the results.", "structure": {"cell": {"a": 4.266, "b": 7.241, "c": 14.972}, "sites": [["Cs", "2a", 0, 0, 0], ["Pu", "4j", 0.5, 0, 0.3106], ["Cl", "2d", 0.5, 0, 0.5], ["Cl", "8l", 0, 0.2617, 0.3461]], "relaxed_in": "r²SCAN+rVV10", "starting_structure": "a calculated one from the Alexandria database"}, "values": {"band_gap_eV": 1.07, "gap_type": "indirect", "valence_top_at": "Γ", "conduction_bottom_at": "zone-boundary point k = (0, 0, 1)", "least_direct_gap_eV": 1.17, "least_direct_gap_at": "zone-boundary point k = (0, 0, 1)", "band_gap_with_spin_orbit_eV": null}, "ground_state": {"method": "r²SCAN+rVV10", "program": "dft", "energy_above_hull_meV_per_atom": 0, "band_gap_eV": 0.1, "band_gap_with_spin_orbit_eV": 0.0, "magnetic_order": "ferromagnetic"}, "notes_on_the_results": {"notes": ["Both edges belong to the majority spin.", "The remaining notes are on the crystal's structure and ground state.", "The ground state's moments on plutonium are the spins alone, without the orbital moments that spin–orbit coupling brings. The real moments on plutonium, and their order, may be quite different, or they may vanish."]}, "run_times": {"this_property": ["HSE06 single point with band energies, 2 runs (8 atoms, 45 k-points, bands at 8 k-points, spin-polarised): 4.2 to 6.4 min each on 16 vCPUs (Intel Xeon).", "PBEsol+U single point, 2 runs (8 atoms, 15 k-points, spin-polarised): 8 to 10 s each on 4 vCPUs (Intel Xeon).", "PBEsol+U search for the lowest filling of the orbitals (8 atoms, 15 k-points, spin-polarised, light settings): 27 s on 4 vCPUs (Intel Xeon).", "Together these used 2.9 vCPU-hours."]}}